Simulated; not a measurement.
{"formula": "LiTaO3", "space_group": "R3c", "property": "an insulator's quasiparticle gap, as photoemission measures it", "method": {"name": "a repeat of G₀W₀, starting from the crystal as relaxed in r²SCAN", "program": "VASP 6.6.1", "settings": {"start": "r²SCAN"}, "as_run": ["G₀W₀ was repeated only on a coarser k-mesh and with the smaller bases, with no estimate of the repeat's own error. The corrections for finer meshes and for the largest basis are our DFT code's in both results, and are unchecked."], "by_quantity": ["band gap, least direct gap: G₀W₀ from r²SCAN"], "the_first_calculation_in_general": "One step of many-body perturbation theory corrects a starting functional's band edges for screened exchange and correlation. Excitons, phonons and spin–orbit coupling, which usually lower absorption edges, are left out. Started from r²SCAN it averaged 0.1 eV above 24 simple solids' measured gaps, and started from HSE06 0.3, scattering by 0.2. From r²SCAN, shallow filled d levels left gaps too narrow, by 1.4 eV in CuCl and 0.5 in ZnO, probably partly because our basis is incomplete. Our DFT code calculates the quasiparticle levels. Our own scripts extrapolate them in plane waves and k-points, interpolate the corrections onto the crystal's denser bands, and for heavy atoms may estimate spin–orbit coupling from its effect in r²SCAN."}, "caution": "Some of these results are doubtful; see the notes after them.", "values": {"band_gap_by_G₀W₀_from_r²SCAN_in_eV": 5.93, "least_direct_gap_by_G₀W₀_from_r²SCAN_in_eV": 5.96, "excess_of_the_least_direct_gap_over_the_band_gap_by_G₀W₀_from_r²SCAN_in_eV": 0.03}, "structure": {"cell": {"a": 5.136, "c": 13.8}, "sites": [["Li", "6a", 0, 0, 0], ["Ta", "6a", 0, 0, 0.2168], ["O", "18b", 0.0471, 0.3437, 0.2856]], "relaxed_in": "r²SCAN", "starting_structure": "a measured one from the Crystallography Open Database"}, "notes_on_the_results": {"notes": ["VASP repeated G₀W₀ from r²SCAN on the ground state's structure, with its own PAW files, on 27 k-points. A band edge lies off that mesh, so the two codes are taken to differ there as they do on it. VASP also repeated the runs that extrapolate the basis, up to a cutoff of 260 eV in the screening, on a coarse mesh. The corrections for finer meshes and higher cutoffs are our DFT code's.", "Band gap by G₀W₀: 5.93 eV with VASP's runs in place of those of our DFT code, against 5.89 from our DFT code alone. The least direct gap is 5.96 eV, against 5.92.", "G₀W₀ was repeated only on a coarser k-mesh and with the smaller bases, with no estimate of the repeat's own error. The corrections for finer meshes and for the largest basis are our DFT code's in both results, and are unchecked."]}, "run_times": {"this_calculation": ["VASP, G₀W₀@r²SCAN quasiparticle energies with their ground state, 4 runs (10 atoms): from 52 s (4 k-points, 272 bands, 100 eV screening cutoff) to 4.5 min (3×3×3 k-mesh, 272 bands, 100 eV screening cutoff) on 16 vCPUs (AMD EPYC), summing to 9.2 min."]}}